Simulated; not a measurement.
{"formula": "Nb2V3P2", "space_group": "C2/m", "property": "orbital make-up of the electronic states", "method": {"name": "r²SCAN, with Löwdin's projections of the states", "program": "our DFT code", "known_error": "In our tests on 61 crystals, our DFT code and VASP agreed within 0.05 eV on a centre and 1 point on a share nine times in ten, but another choice of orbitals often changes a share by 10 to 60% of itself, and typically moves a centre by 0.1 eV, or by 0.3 for an early metal's d and 0.7 for a metal's p."}, "notes": ["Our DFT code projects the states on free atoms' orbitals, made orthogonal by Löwdin's method, and our own script averages over energy, so counts and shares are approximate.", "A shell's centre is the mean energy of the middle 80% of its filled states, over all its element's atoms, and its marks are the means around their 10% and 90% points. Its count includes its share of the bonds, so a formally empty shell has one too.", "Energies are from the Fermi level, and states are counted down to −17 eV. A shell may have gaps between its marks, so its centre is a mean and needn't be a level. Weight in a distant band can pull a mark far out, and the centre too.", "Densities of states are of both spins, and are converged to about 5%, except beside narrow peaks and in dips. Those at the Fermi level are averaged over about 0.1 eV, so beside a steep edge they take in its tail.", "The rest of the states lies in shells that aren't named, such as most elements' outer s, or in no orbital, as between the atoms. Most metals' empty p shells aren't projected on, so their neighbours' counts and shares take in part of that weight."], "values": {"filled_shells": {"Nb 4d": {"electrons_per_atom": 4.4, "centre_eV": -2.53, "lower_mark_eV": -6.3, "upper_mark_eV": -0.7}, "V 3d": {"electrons_per_atom": 4.0, "centre_eV": -2.01, "lower_mark_eV": -5.3, "upper_mark_eV": -0.4}, "P 3p": {"electrons_per_atom": 3.6, "centre_eV": -5.14, "lower_mark_eV": -6.6, "upper_mark_eV": -3.0}}, "states_at_the_fermi_level_per_eV_per_atom": 0.77, "mean_states_per_eV_per_atom_in_ranges_from_the_fermi_level": {"−1.5 to 0 eV": 0.76, "−0.3 to 0 eV": 0.74, "0 to 0.3 eV": 0.52, "0 to 1.5 eV": 0.83}, "shares_at_the_fermi_level_percent": {"V 3d": 67, "Nb 4d": 25, "P 3p": 3, "the rest": 6}, "states_at_the_fermi_level_per_eV_per_atom_of_its_element": {"Nb 4d": 0.67, "V 3d": 1.19, "P 3p": 0.07}}, "structure": {"cell": {"a": 9.378, "b": 3.375, "c": 6.796, "beta": 113.43}, "sites": [["Nb", "4i", 0.3716, 0, 0.2164], ["V", "2a", 0, 0, 0], ["V", "4i", 0.1292, 0, 0.4355], ["P", "4i", 0.3349, 0, 0.7866]], "relaxed_in": "r²SCAN", "starting_structure": "a calculated one from the Alexandria database"}, "ground_state": {"method": "r²SCAN", "program": "our DFT code", "energy_above_hull_meV_per_atom": 76, "magnetic_order": "none"}, "notes_on_the_results": {"notes": ["Within 1.5 eV of the Fermi level the density of states, per eV and atom and averaged over about 0.1 eV, is highest (1.35) at the upper end of that range. Within 1.5 eV of the Fermi level it is lowest (0.43) at −0.65 eV."]}, "run_times": {"this_property": ["Our DFT code, r²SCAN single point with density of states (7 atoms, 12×12×12 k-mesh, 22×22×22 k-mesh for the density of states): 76 s on 16 vCPUs (AMD EPYC)."]}}